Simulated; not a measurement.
{"formula": "Cr2Rh3Ir4", "space_group": "C2/m", "property": "plasma frequency and Fermi velocity", "method": {"name": "r²SCAN", "program": "The DFT code and BoltzTraP2 26.3.1", "known_error": "In our tests on 28 metals, its plasma frequencies missed the measured ones by 13% in the median and were mostly too high, most of all in the magnets Fe and FeSn, at 1.7 and 2.6 times the measured."}, "notes": ["The sums over the Fermi surface are at 300 K, without spin–orbit coupling. The plasma frequency is Drude's, unscreened. All electrons are taken to have one mean free path λ, which isn't calculated. Correlations that make electrons heavier are left out.", "These are the figures of the magnetic order that is given, and can change much with that order.", "The remaining notes are on the crystal's structure and ground state.", "r²SCAN puts the magnetic metals Cr, Fe and Co too low in energy beside many of their compounds, so one that has been made can seem unstable, most of all where that element is among its competing phases.", "r²SCAN can give a metal moments that are too large, or that the real one lacks, and can choose the wrong order."], "caution": "Some of these results are doubtful; see the notes after them.", "values": {"plasma_frequency_eV": 3.41, "rms_fermi_velocity_1e5_m_per_s": 2.55, "resistivity_times_mean_free_path_1e-16_ohm_m2": 11.8, "lowest_plasma_frequency_eV": 2.96, "highest_plasma_frequency_eV": 3.76, "resistivity_times_mean_free_path_along_best_axis_1e-16_ohm_m2": 9.95, "resistivity_times_mean_free_path_along_worst_axis_1e-16_ohm_m2": 15.6}, "structure": {"cell": {"a": 8.493, "b": 3.81, "c": 8.065, "beta": 108.51}, "sites": [["Cr", "4i", 0.3349, 0, 0.7812], ["Rh", "2a", 0, 0, 0], ["Rh", "4i", 0.3314, 0, 0.4454], ["Ir", "4i", 0.0029, 0, 0.6669], ["Ir", "4i", 0.3357, 0, 0.1111]], "relaxed_in": "r²SCAN", "starting_structure": "a calculated one from the Alexandria database"}, "ground_state": {"method": "r²SCAN", "program": "dft", "energy_above_hull_meV_per_atom": 50, "magnetic_order": "antiferromagnetic"}, "notes_on_the_results": {"notes": ["The plasma frequency is 3.76 eV along b, 3.47 at 3° from the normal to the bc plane and 2.96 at 3° from c, with a root mean square of 3.41. On their own k-mesh, these sums have 0.94 states per eV and atom at the Fermi level.", "The resistivity times λ is 9.95 × 10⁻¹⁶ Ω m² along b, 11.2 at 7° from a and 15.6 at 7° from the normal to the ab plane, with a harmonic mean of 11.8.", "A check of the slopes at some points suggests that the interpolation makes the plasma frequency about 4% too low."]}, "run_times": {"this_property": ["r²SCAN single point with band energies, 71 runs (18 atoms, 350 k-points, spin-polarised): from 43 s (bands at 311 k-points) to 4.0 min (bands at 320 k-points) on 16 vCPUs, summing to 2.0 h.", "BoltzTraP2, band interpolation and Boltzmann transport, 4 runs (18 atoms): from 6 s (28 bands, 88 irreducible k-points) to 22 s (32 bands, 1,647 irreducible k-points) on 4 vCPUs (Intel Xeon), summing to 43 s.", "BoltzTraP2, band interpolation and Boltzmann transport, 2 runs (18 atoms, 32 bands): 64 s (4,663 irreducible k-points) and 15 min (13,376 irreducible k-points) on 32 vCPUs (AMD EPYC).", "Together these used 41 vCPU-hours."]}}